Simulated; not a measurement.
{"material": "amorphous Ta₀.₇Ga₀.₃O₂.₂ on 4H-SiC", "family": "amorphous insulators on GaN and silicon carbide", "design": {"channel": "4H-SiC", "host": "Ta", "guest": "Ga", "share": 0.3, "nitrogen": 0}, "what": "one periodic stack of amorphous Ta₀.₇Ga₀.₃O₂.₂ and 4H-SiC(0001), with two interfaces", "formula": "Ga9Ta21C120H24O78Si120", "method": "Quenched from the melt with the learned potential PET-MAD, and partly relaxed in r²SCAN with the channel's inner planes held. The barriers use this stack's line-up, HSE06 edges for the channel, and dielectric-dependent PBE0 edges for the vibrating glass. The channel is two mirrored halves, whose backs are capped with hydrogen and face each other across a gap.", "check_against_measurements": {"summary": "Barriers for holes were compared with 18 photoemission values from three groups, mostly of simple oxides on GaN. A change of insulator within one group's values was 0.63 eV off, against 1.03 eV for predicting no change, but among the metal oxides alone it was hardly better than predicting no change. Barriers for electrons failed the same check (1.6 eV off, no better than no change), and oxynitrides, the interface's own dipole and the other properties are unchecked.", "properties": {"barrier for holes": {"bar": "missed, with an error in a change of 0.63 eV, where 0.5 was allowed and predicting no change gives 1.03", "least_change_taken_as_resolved": "0.65 eV"}}, "failed": {"barrier for electrons": "an error in a change of 1.63 eV, against a bar of 0.50 and 1.60 for predicting no change"}}, "known_limit": "Against 12 measured cases on GaN and SiC, ten of this method's conduction edges were within about 0.8 eV, as often high as low. MgO's was about 3 eV too low, and that of an oxide of Al and Ti 1.5 eV too high. So a change in the barrier for electrons between insulators was no better than predicting none.", "caveats": ["By our own rule, a cell is partly crystallised if its cations' strongest Bragg peak is over half a perfect crystal's. Glassy ones have 0.15 to 0.4 of it, and some lie between.", "The hybrid's gaps of these glasses can miss those of real films by about 2 eV either way. Silica's is 9.9 eV against a measured 8.9 (Afanas'ev and Stesmans, 2000), and MgO's barriers on GaN are 2.3 eV for holes and 0.1 for electrons, against a measured 1.2 and 2.8 (Supardan and colleagues, 2019)."], "quench_ps": 13.8, "partly_crystallised": false, "strongest_bragg_peak_of_the_cations": 0.371, "barriers_ev": {"electrons": 0.124, "holes": 2.793}, "r2scan_gap_at_one_k_point_ev": 2.299, "largest_force_left_ev_angstrom": 0.118, "structure_from_learned_potential": {"lattice_angstrom": [[9.228, 5.328, 0.0], [-9.228, 5.328, 0.0], [0.0, 0.0, 45.659]], "sites_fractional": [["Si", 0.0013, 0.5002, 0.5988], ["Si", 0.165, 0.834, 0.5995], ["Si", 0.0012, 0.0005, 0.6005], ["Si", 0.1635, 0.3323, 0.5997], ["Si", 0.3337, 0.6712, 0.6011], ["Si", 0.3315, 0.1719, 0.6014], ["Si", 0.5033, 0.5033, 0.6006], ["Si", 0.6665, 0.8311, 0.6017], ["Si", 0.5025, 0.0019, 0.6009], ["Si", 0.6686, 0.3357, 0.6009], ["Si", 0.8349, 0.6701, 0.6001], ["Si", 0.831, 0.1684, 0.6001], ["C", 0.1672, 0.6688, 0.5859], ["C", 0.3339, 0.0032, 0.5881], ["C", 0.1655, 0.1674, 0.5861], ["C", 0.3333, 0.5015, 0.5879], ["C", 0.5018, 0.8348, 0.5871], ["C", 0.5, 0.3347, 0.5872], ["C", 0.6682, 0.6678, 0.5861], ["C", 0.833, 0.9999, 0.5877], ["C", 0.6653, 0.1678, 0.5862], ["C", 0.8351, 0.5029, 0.5867], ["C", 0.0003, 0.8352, 0.586], ["C", 0.9992, 0.3335, 0.5856], ["Si", 0.1668, 0.6671, 0.5449], ["Si", 0.3336, 0.0009, 0.5458], ["Si", 0.1664, 0.1666, 0.5451], ["Si", 0.3334, 0.5004, 0.5457], ["Si", 0.5006, 0.8336, 0.5456], ["Si", 0.4998, 0.3334, 0.5456], ["Si", 0.6669, 0.6669, 0.5452], ["Si", 0.833, 0.9996, 0.5458], ["Si", 0.6661, 0.1666, 0.5452], ["Si", 0.8334, 0.5006, 0.5452], ["Si", 0.9998, 0.8335, 0.5449], ["Si", 0.9998, 0.3331, 0.5447], ["C", 0.1667, 0.5, 0.5314], ["C", 0.3333, 0.8333, 0.5314], ["C", 0.1667, 1.0, 0.5314], ["C", 0.3333, 0.3333, 0.5314], ["C", 0.5, 0.6667, 0.5314], ["C", 0.5, 0.1667, 0.5314], ["C", 0.6667, 0.5, 0.5314], ["C", 0.8333, 0.8333, 0.5314], ["C", 0.6667, 1.0, 0.5314], ["C", 0.8333, 0.3333, 0.5314], ["C", 0.0, 0.6667, 0.5314], ["C", 0.0, 0.1667, 0.5314], ["Si", 0.1667, 0.5, 0.4899], ["Si", 0.3333, 0.8333, 0.4899], ["Si", 0.1667, 1.0, 0.4899], ["Si", 0.3333, 0.3333, 0.4899], ["Si", 0.5, 0.6667, 0.4899], ["Si", 0.5, 0.1667, 0.4899], ["Si", 0.6667, 0.5, 0.4899], ["Si", 0.8333, 0.8333, 0.4899], ["Si", 0.6667, 1.0, 0.4899], ["Si", 0.8333, 0.3333, 0.4899], ["Si", 0.0, 0.6667, 0.4899], ["Si", 0.0, 0.1667, 0.4899], ["C", 0.1667, 0.6667, 0.4761], ["C", 0.3333, 0.0, 0.4761], ["C", 0.1667, 0.1667, 0.4761], ["C", 0.3333, 0.5, 0.4761], ["C", 0.5, 0.8333, 0.4761], ["C", 0.5, 0.3333, 0.4761], ["C", 0.6667, 0.6667, 0.4761], ["C", 0.8333, 0.0, 0.4761], ["C", 0.6667, 0.1667, 0.4761], ["C", 0.8333, 0.5, 0.4761], ["C", 0.0, 0.8333, 0.4761], ["C", 0.0, 0.3333, 0.4761], ["Si", 0.1667, 0.6667, 0.4348], ["Si", 0.3333, 0.0, 0.4348], ["Si", 0.1667, 0.1667, 0.4348], ["Si", 0.3333, 0.5, 0.4348], ["Si", 0.5, 0.8333, 0.4348], ["Si", 0.5, 0.3333, 0.4348], ["Si", 0.6667, 0.6667, 0.4348], ["Si", 0.8333, 0.0, 0.4348], ["Si", 0.6667, 0.1667, 0.4348], ["Si", 0.8333, 0.5, 0.4348], ["Si", 0.0, 0.8333, 0.4348], ["Si", 0.0, 0.3333, 0.4348], ["C", 1.0, 0.5, 0.4211], ["C", 0.1667, 0.8333, 0.4211], ["C", 0.0, 0.0, 0.4211], ["C", 0.1667, 0.3333, 0.4211], ["C", 0.3333, 0.6667, 0.4211], ["C", 0.3333, 0.1667, 0.4211], ["C", 0.5, 0.5, 0.4211], ["C", 0.6667, 0.8333, 0.4211], ["C", 0.5, 1.0, 0.4211], ["C", 0.6667, 0.3333, 0.4211], ["C", 0.8333, 0.6667, 0.4211], ["C", 0.8333, 0.1667, 0.4211], ["Si", 1.0, 0.5, 0.3796], ["Si", 0.1667, 0.8333, 0.3796], ["Si", 0.0, 0.0, 0.3796], ["Si", 0.1667, 0.3333, 0.3796], ["Si", 0.3333, 0.6667, 0.3796], ["Si", 0.3333, 0.1667, 0.3796], ["Si", 0.5, 0.5, 0.3796], ["Si", 0.6667, 0.8333, 0.3796], ["Si", 0.5, 1.0, 0.3796], ["Si", 0.6667, 0.3333, 0.3796], ["Si", 0.8333, 0.6667, 0.3796], ["Si", 0.8333, 0.1667, 0.3796], ["C", 0.1667, 0.6667, 0.3658], ["C", 0.3333, 0.0, 0.3658], ["C", 0.1667, 0.1667, 0.3658], ["C", 0.3333, 0.5, 0.3658], ["C", 0.5, 0.8333, 0.3658], ["C", 0.5, 0.3333, 0.3658], ["C", 0.6667, 0.6667, 0.3658], ["C", 0.8333, 0.0, 0.3658], ["C", 0.6667, 0.1667, 0.3658], ["C", 0.8333, 0.5, 0.3658], ["C", 0.0, 0.8333, 0.3658], ["C", 0.0, 0.3333, 0.3658], ["H", 0.1667, 0.6667, 0.3424], ["H", 0.3333, 0.0, 0.3424], ["H", 0.1667, 0.1667, 0.3424], ["H", 0.3333, 0.5, 0.3424], ["H", 0.5, 0.8333, 0.3424], ["H", 0.5, 0.3333, 0.3424], ["H", 0.6667, 0.6667, 0.3424], ["H", 0.8333, 0.0, 0.3424], ["H", 0.6667, 0.1667, 0.3424], ["H", 0.8333, 0.5, 0.3424], ["H", 0.0, 0.8333, 0.3424], ["H", 0.0, 0.3333, 0.3424], ["Si", 0.0039, 0.5098, 0.9993], ["Si", 0.1707, 0.8376, 0.0015], ["Si", 0.9997, 0.0025, 0.0004], ["Si", 0.1664, 0.3335, 0.9988], ["Si", 0.3376, 0.6724, 0.9995], ["Si", 0.3344, 0.1644, 0.9995], ["Si", 0.5039, 0.5042, 0.9969], ["Si", 0.6645, 0.8375, 0.9992], ["Si", 0.5031, 0.0012, 0.0022], ["Si", 0.673, 0.3308, 0.9981], ["Si", 0.8327, 0.6687, 0.0003], ["Si", 0.8354, 0.1669, 0.0013], ["C", 0.1705, 0.6705, 0.014], ["C", 0.3355, 0.002, 0.0148], ["C", 0.1688, 0.1685, 0.0135], ["C", 0.335, 0.5013, 0.0117], ["C", 0.5006, 0.8341, 0.0152], ["C", 0.5038, 0.3348, 0.011], ["C", 0.6669, 0.6698, 0.0127], ["C", 0.8336, 0.0002, 0.0143], ["C", 0.6699, 0.1681, 0.0147], ["C", 0.8336, 0.5016, 0.0132], ["C", 0.0008, 0.8352, 0.0138], ["C", 0.0022, 0.3389, 0.0129], ["Si", 0.1675, 0.6672, 0.0552], ["Si", 0.3335, 0.0003, 0.0556], ["Si", 0.1672, 0.1672, 0.0549], ["Si", 0.3338, 0.5002, 0.0541], ["Si", 0.5001, 0.8331, 0.0556], ["Si", 0.5009, 0.3339, 0.0539], ["Si", 0.6663, 0.667, 0.0545], ["Si", 0.8329, 0.9996, 0.0553], ["Si", 0.6673, 0.1672, 0.0555], ["Si", 0.833, 0.4998, 0.0548], ["Si", 0.9998, 0.8337, 0.0552], ["Si", 0.0007, 0.3348, 0.0547], ["C", 0.1667, 0.5, 0.0688], ["C", 0.3333, 0.8333, 0.0688], ["C", 0.1667, 1.0, 0.0688], ["C", 0.3333, 0.3333, 0.0688], ["C", 0.5, 0.6667, 0.0688], ["C", 0.5, 0.1667, 0.0688], ["C", 0.6667, 0.5, 0.0688], ["C", 0.8333, 0.8333, 0.0688], ["C", 0.6667, 1.0, 0.0688], ["C", 0.8333, 0.3333, 0.0688], ["C", 0.0, 0.6667, 0.0688], ["C", 0.0, 0.1667, 0.0688], ["Si", 0.1667, 0.5, 0.1103], ["Si", 0.3333, 0.8333, 0.1103], ["Si", 0.1667, 1.0, 0.1103], ["Si", 0.3333, 0.3333, 0.1103], ["Si", 0.5, 0.6667, 0.1103], ["Si", 0.5, 0.1667, 0.1103], ["Si", 0.6667, 0.5, 0.1103], ["Si", 0.8333, 0.8333, 0.1103], ["Si", 0.6667, 1.0, 0.1103], ["Si", 0.8333, 0.3333, 0.1103], ["Si", 0.0, 0.6667, 0.1103], ["Si", 0.0, 0.1667, 0.1103], ["C", 0.1667, 0.6667, 0.1241], ["C", 0.3333, 0.0, 0.1241], ["C", 0.1667, 0.1667, 0.1241], ["C", 0.3333, 0.5, 0.1241], ["C", 0.5, 0.8333, 0.1241], ["C", 0.5, 0.3333, 0.1241], ["C", 0.6667, 0.6667, 0.1241], ["C", 0.8333, 0.0, 0.1241], ["C", 0.6667, 0.1667, 0.1241], ["C", 0.8333, 0.5, 0.1241], ["C", 0.0, 0.8333, 0.1241], ["C", 0.0, 0.3333, 0.1241], ["Si", 0.1667, 0.6667, 0.1654], ["Si", 0.3333, 0.0, 0.1654], ["Si", 0.1667, 0.1667, 0.1654], ["Si", 0.3333, 0.5, 0.1654], ["Si", 0.5, 0.8333, 0.1654], ["Si", 0.5, 0.3333, 0.1654], ["Si", 0.6667, 0.6667, 0.1654], ["Si", 0.8333, 0.0, 0.1654], ["Si", 0.6667, 0.1667, 0.1654], ["Si", 0.8333, 0.5, 0.1654], ["Si", 0.0, 0.8333, 0.1654], ["Si", 0.0, 0.3333, 0.1654], ["C", 1.0, 0.5, 0.1791], ["C", 0.1667, 0.8333, 0.1791], ["C", 0.0, 0.0, 0.1791], ["C", 0.1667, 0.3333, 0.1791], ["C", 0.3333, 0.6667, 0.1791], ["C", 0.3333, 0.1667, 0.1791], ["C", 0.5, 0.5, 0.1791], ["C", 0.6667, 0.8333, 0.1791], ["C", 0.5, 1.0, 0.1791], ["C", 0.6667, 0.3333, 0.1791], ["C", 0.8333, 0.6667, 0.1791], ["C", 0.8333, 0.1667, 0.1791], ["Si", 1.0, 0.5, 0.2206], ["Si", 0.1667, 0.8333, 0.2206], ["Si", 0.0, 0.0, 0.2206], ["Si", 0.1667, 0.3333, 0.2206], ["Si", 0.3333, 0.6667, 0.2206], ["Si", 0.3333, 0.1667, 0.2206], ["Si", 0.5, 0.5, 0.2206], ["Si", 0.6667, 0.8333, 0.2206], ["Si", 0.5, 1.0, 0.2206], ["Si", 0.6667, 0.3333, 0.2206], ["Si", 0.8333, 0.6667, 0.2206], ["Si", 0.8333, 0.1667, 0.2206], ["C", 0.1667, 0.6667, 0.2344], ["C", 0.3333, 0.0, 0.2344], ["C", 0.1667, 0.1667, 0.2344], ["C", 0.3333, 0.5, 0.2344], ["C", 0.5, 0.8333, 0.2344], ["C", 0.5, 0.3333, 0.2344], ["C", 0.6667, 0.6667, 0.2344], ["C", 0.8333, 0.0, 0.2344], ["C", 0.6667, 0.1667, 0.2344], ["C", 0.8333, 0.5, 0.2344], ["C", 0.0, 0.8333, 0.2344], ["C", 0.0, 0.3333, 0.2344], ["H", 0.1667, 0.6667, 0.2578], ["H", 0.3333, 0.0, 0.2578], ["H", 0.1667, 0.1667, 0.2578], ["H", 0.3333, 0.5, 0.2578], ["H", 0.5, 0.8333, 0.2578], ["H", 0.5, 0.3333, 0.2578], ["H", 0.6667, 0.6667, 0.2578], ["H", 0.8333, 0.0, 0.2578], ["H", 0.6667, 0.1667, 0.2578], ["H", 0.8333, 0.5, 0.2578], ["H", 0.0, 0.8333, 0.2578], ["H", 0.0, 0.3333, 0.2578], ["O", 0.8854, 0.1906, 0.8346], ["O", 0.6427, 0.038, 0.9186], ["Ta", 0.5541, 0.032, 0.6776], ["O", 0.674, 0.5195, 0.6847], ["Ta", 0.0511, 0.3776, 0.8268], ["O", 0.8518, 0.8321, 0.8535], ["O", 0.6961, 0.3141, 0.9628], ["O", 0.4091, 0.8917, 0.7011], ["O", 0.6339, 0.545, 0.8008], ["O", 0.3426, 0.8824, 0.9216], ["O", 0.9424, 0.2702, 0.917], ["Ta", 0.6602, 0.2144, 0.7691], ["O", 0.5591, 0.1988, 0.6882], ["O", 0.1776, 0.1475, 0.9178], ["Ta", 0.7587, 0.2217, 0.9328], ["O", 0.1349, 0.012, 0.6849], ["O", 0.8413, 0.6889, 0.6364], ["O", 0.8691, 0.0041, 0.7365], ["O", 0.5223, 0.5203, 0.6362], ["Ta", 0.0752, 0.7506, 0.7653], ["O", 0.9964, 0.0128, 0.9646], ["O", 0.1696, 0.5341, 0.6847], ["Ga", 0.9722, 0.3213, 0.657], ["O", 0.7824, 0.8882, 0.7987], ["O", 0.7223, 0.0545, 0.6922], ["O", 0.3123, 0.1864, 0.637], ["Ta", 0.6452, 0.6582, 0.6654], ["O", 0.4762, 0.0654, 0.7536], ["O", 0.1088, 0.2578, 0.7943], ["Ta", 0.374, 0.8654, 0.744], ["O", 0.4936, 0.6445, 0.6914], ["Ga", 0.0153, 0.5163, 0.711], ["Ta", 0.2483, 0.2373, 0.821], ["Ga", 0.7672, 0.5053, 0.8181], ["O", 0.8824, 0.0016, 0.9078], ["O", 0.012, 0.5475, 0.9641], ["Ta", 0.3142, 0.5212, 0.709], ["O", 0.0808, 0.8717, 0.9176], ["Ta", 0.4894, 0.8528, 0.9386], ["O", 0.8737, 0.3739, 0.687], ["Ta", 0.2675, 0.0161, 0.93], ["O", 0.1143, 0.0323, 0.8236], ["Ta", 0.1783, 0.1887, 0.6658], ["O", 0.3525, 0.697, 0.9638], ["O", 0.6069, 0.3576, 0.7524], ["Ga", 0.1646, 0.663, 0.6552], ["O", 0.6519, 0.9156, 0.8596], ["O", 0.6773, 0.3427, 0.6355], ["O", 0.043, 0.6908, 0.6833], ["O", 0.0151, 0.4965, 0.635], ["Ta", 0.6829, 0.0769, 0.8376], ["Ga", 0.89, 0.1653, 0.7156], ["O", 0.8325, 0.8049, 0.6841], ["O", 0.1865, 0.8543, 0.7337], ["Ta", 0.9972, 0.6945, 0.9404], ["O", 0.0103, 0.2002, 0.6822], ["O", 0.7956, 0.2184, 0.7452], ["O", 0.976, 0.5907, 0.9072], ["O", 0.5071, 0.0013, 0.9669], ["O", 0.6449, 0.8441, 0.9641], ["O", 0.8288, 0.1799, 0.6352], ["Ta", 0.9998, 0.8332, 0.6661], ["O", 0.4143, 0.1374, 0.9028], ["O", 0.2574, 0.7961, 0.7811], ["O", 0.9901, 0.4723, 0.8516], ["O", 0.5632, 0.8667, 0.7535], ["O", 0.5495, 0.7442, 0.9104], ["Ta", 0.5327, 0.4677, 0.7666], ["O", 0.3255, 0.6838, 0.6364], ["O", 0.148, 0.3117, 0.9632], ["O", 0.7632, 0.3536, 0.7994], ["O", 0.1056, 0.4939, 0.7933], ["Ga", 0.1562, 0.3991, 0.7654], ["O", 0.6522, 0.6587, 0.7479], ["O", 0.9841, 0.8622, 0.7726], ["O", 0.5104, 0.432, 0.9001], ["Ga", 0.8661, 0.4738, 0.879], ["O", 0.5079, 0.0016, 0.6369], ["Ga", 0.5772, 0.5855, 0.9259], ["O", 0.1483, 0.8191, 0.6357], ["O", 0.6626, 0.8105, 0.6373], ["O", 0.5993, 0.1681, 0.8553], ["O", 0.8408, 0.6726, 0.9638], ["O", 0.1672, 0.842, 0.9652], ["Ta", 0.5316, 0.2977, 0.8791], ["O", 0.2986, 0.6555, 0.7343], ["O", 0.7183, 0.4689, 0.8568], ["O", 0.1427, 0.3146, 0.6358], ["Ta", 0.7282, 0.8571, 0.758], ["O", 0.2977, 0.3441, 0.6906], ["O", 0.9698, 0.5775, 0.7447], ["Ta", 0.934, 0.863, 0.8156], ["O", 0.3917, 0.2584, 0.8487], ["O", 0.9396, 0.685, 0.8128], ["Ga", 0.7038, 0.3743, 0.6743], ["O", 0.7201, 0.3267, 0.9019], ["O", 0.3798, 0.3053, 0.7906], ["Ta", 0.7497, 0.8448, 0.8883], ["O", 0.8411, 0.1619, 0.9656], ["O", 0.0181, 0.9964, 0.6366], ["O", 0.6264, 0.0624, 0.7986], ["O", 0.3487, 0.453, 0.749], ["O", 0.327, 0.1367, 0.964], ["O", 0.2102, 0.3711, 0.8438], ["Ta", 0.0307, 0.1589, 0.9357], ["O", 0.511, 0.512, 0.9615], ["O", 0.0756, 0.3716, 0.729], ["O", 0.7588, 0.6946, 0.9083]]}, "structure_after_r2scan": {"lattice_angstrom": [[9.228, 5.328, 0.0], [-9.228, 5.328, 0.0], [0.0, 0.0, 45.659]], "sites_fractional": [["Si", 0.9993, 0.4974, 0.5987], ["Si", 0.1629, 0.8314, 0.5993], ["Si", 0.9996, 0.9981, 0.6002], ["Si", 0.1618, 0.3298, 0.5995], ["Si", 0.3317, 0.6691, 0.6012], ["Si", 0.3302, 0.1697, 0.601], ["Si", 0.5014, 0.5006, 0.6002], ["Si", 0.6645, 0.8286, 0.6017], ["Si", 0.4999, 0.9997, 0.6006], ["Si", 0.6664, 0.3326, 0.6007], ["Si", 0.8326, 0.6675, 0.5997], ["Si", 0.8289, 0.1654, 0.5999], ["C", 0.1654, 0.6665, 0.586], ["C", 0.3317, 0.001, 0.588], ["C", 0.1642, 0.1655, 0.5861], ["C", 0.3316, 0.4996, 0.588], ["C", 0.5001, 0.8329, 0.5873], ["C", 0.4987, 0.3326, 0.5871], ["C", 0.6663, 0.6658, 0.586], ["C", 0.8314, 0.9976, 0.5878], ["C", 0.6636, 0.1654, 0.5861], ["C", 0.8332, 0.5004, 0.5868], ["C", 0.9985, 0.833, 0.5859], ["C", 0.9976, 0.3311, 0.5856], ["Si", 0.1665, 0.6666, 0.5449], ["Si", 0.3333, 0.0005, 0.5456], ["Si", 0.1661, 0.1663, 0.545], ["Si", 0.333, 0.5, 0.5457], ["Si", 0.5004, 0.8332, 0.5456], ["Si", 0.4996, 0.3329, 0.5455], ["Si", 0.6666, 0.6666, 0.545], ["Si", 0.8327, 0.9991, 0.5457], ["Si", 0.6659, 0.1662, 0.5451], ["Si", 0.8332, 0.5001, 0.5452], ["Si", 0.9995, 0.8331, 0.5448], ["Si", 0.9994, 0.3327, 0.5447], ["C", 0.1667, 0.5, 0.5314], ["C", 0.3333, 0.8333, 0.5314], ["C", 0.1667, 1.0, 0.5314], ["C", 0.3333, 0.3333, 0.5314], ["C", 0.5, 0.6667, 0.5314], ["C", 0.5, 0.1667, 0.5314], ["C", 0.6667, 0.5, 0.5314], ["C", 0.8333, 0.8333, 0.5314], ["C", 0.6667, 1.0, 0.5314], ["C", 0.8333, 0.3333, 0.5314], ["C", 0.0, 0.6667, 0.5314], ["C", 0.0, 0.1667, 0.5314], ["Si", 0.1667, 0.5, 0.4899], ["Si", 0.3333, 0.8333, 0.4899], ["Si", 0.1667, 1.0, 0.4899], ["Si", 0.3333, 0.3333, 0.4899], ["Si", 0.5, 0.6667, 0.4899], ["Si", 0.5, 0.1667, 0.4899], ["Si", 0.6667, 0.5, 0.4899], ["Si", 0.8333, 0.8333, 0.4899], ["Si", 0.6667, 1.0, 0.4899], ["Si", 0.8333, 0.3333, 0.4899], ["Si", 0.0, 0.6667, 0.4899], ["Si", 0.0, 0.1667, 0.4899], ["C", 0.1667, 0.6667, 0.4761], ["C", 0.3333, 0.0, 0.4761], ["C", 0.1667, 0.1667, 0.4761], ["C", 0.3333, 0.5, 0.4761], ["C", 0.5, 0.8333, 0.4761], ["C", 0.5, 0.3333, 0.4761], ["C", 0.6667, 0.6667, 0.4761], ["C", 0.8333, 0.0, 0.4761], ["C", 0.6667, 0.1667, 0.4761], ["C", 0.8333, 0.5, 0.4761], ["C", 0.0, 0.8333, 0.4761], ["C", 0.0, 0.3333, 0.4761], ["Si", 0.1667, 0.6667, 0.4348], ["Si", 0.3333, 0.0, 0.4348], ["Si", 0.1667, 0.1667, 0.4348], ["Si", 0.3333, 0.5, 0.4348], ["Si", 0.5, 0.8333, 0.4348], ["Si", 0.5, 0.3333, 0.4348], ["Si", 0.6667, 0.6667, 0.4348], ["Si", 0.8333, 0.0, 0.4348], ["Si", 0.6667, 0.1667, 0.4348], ["Si", 0.8333, 0.5, 0.4348], ["Si", 0.0, 0.8333, 0.4348], ["Si", 0.0, 0.3333, 0.4348], ["C", 1.0, 0.5, 0.4211], ["C", 0.1667, 0.8333, 0.4211], ["C", 0.0, 0.0, 0.4211], ["C", 0.1667, 0.3333, 0.4211], ["C", 0.3333, 0.6667, 0.4211], ["C", 0.3333, 0.1667, 0.4211], ["C", 0.5, 0.5, 0.4211], ["C", 0.6667, 0.8333, 0.4211], ["C", 0.5, 1.0, 0.4211], ["C", 0.6667, 0.3333, 0.4211], ["C", 0.8333, 0.6667, 0.4211], ["C", 0.8333, 0.1667, 0.4211], ["Si", 1.0, 0.5, 0.3796], ["Si", 0.1667, 0.8333, 0.3796], ["Si", 0.0, 0.0, 0.3796], ["Si", 0.1667, 0.3333, 0.3796], ["Si", 0.3333, 0.6667, 0.3796], ["Si", 0.3333, 0.1667, 0.3796], ["Si", 0.5, 0.5, 0.3796], ["Si", 0.6667, 0.8333, 0.3796], ["Si", 0.5, 1.0, 0.3796], ["Si", 0.6667, 0.3333, 0.3796], ["Si", 0.8333, 0.6667, 0.3796], ["Si", 0.8333, 0.1667, 0.3796], ["C", 0.1667, 0.6667, 0.3658], ["C", 0.3333, 0.0, 0.3658], ["C", 0.1667, 0.1667, 0.3658], ["C", 0.3333, 0.5, 0.3658], ["C", 0.5, 0.8333, 0.3658], ["C", 0.5, 0.3333, 0.3658], ["C", 0.6667, 0.6667, 0.3658], ["C", 0.8333, 0.0, 0.3658], ["C", 0.6667, 0.1667, 0.3658], ["C", 0.8333, 0.5, 0.3658], ["C", 0.0, 0.8333, 0.3658], ["C", 0.0, 0.3333, 0.3658], ["H", 0.1667, 0.6667, 0.3424], ["H", 0.3333, 0.0, 0.3424], ["H", 0.1667, 0.1667, 0.3424], ["H", 0.3333, 0.5, 0.3424], ["H", 0.5, 0.8333, 0.3424], ["H", 0.5, 0.3333, 0.3424], ["H", 0.6667, 0.6667, 0.3424], ["H", 0.8333, 0.0, 0.3424], ["H", 0.6667, 0.1667, 0.3424], ["H", 0.8333, 0.5, 0.3424], ["H", 0.0, 0.8333, 0.3424], ["H", 0.0, 0.3333, 0.3424], ["Si", 0.003, 0.5073, 0.9996], ["Si", 0.1694, 0.8354, 0.0016], ["Si", 0.9987, 0.0006, 0.0007], ["Si", 0.1657, 0.3315, 0.9989], ["Si", 0.3364, 0.6703, 0.9998], ["Si", 0.3335, 0.1625, 0.9995], ["Si", 0.5031, 0.5017, 0.9969], ["Si", 0.6638, 0.8356, 0.9994], ["Si", 0.5028, 0.9999, 0.0021], ["Si", 0.672, 0.3291, 0.9984], ["Si", 0.8326, 0.6669, 0.0005], ["Si", 0.8346, 0.1649, 0.0016], ["C", 0.1696, 0.6686, 0.014], ["C", 0.3351, 0.0002, 0.0146], ["C", 0.1683, 0.1668, 0.0134], ["C", 0.3344, 0.4996, 0.0116], ["C", 0.4999, 0.8329, 0.0152], ["C", 0.5028, 0.333, 0.0109], ["C", 0.6665, 0.6679, 0.0125], ["C", 0.8329, 0.9984, 0.0144], ["C", 0.6692, 0.1665, 0.0147], ["C", 0.8329, 0.4999, 0.0133], ["C", 0.0002, 0.8339, 0.0138], ["C", 0.0016, 0.337, 0.0128], ["Si", 0.1674, 0.6669, 0.0552], ["Si", 0.3335, 0.9998, 0.0556], ["Si", 0.1671, 0.1668, 0.0549], ["Si", 0.3336, 0.4998, 0.0541], ["Si", 0.4999, 0.833, 0.0556], ["Si", 0.5007, 0.3334, 0.0539], ["Si", 0.6662, 0.6667, 0.0545], ["Si", 0.8327, 0.9991, 0.0554], ["Si", 0.6672, 0.1668, 0.0555], ["Si", 0.8328, 0.4994, 0.0548], ["Si", 0.9997, 0.8335, 0.0552], ["Si", 0.0005, 0.3345, 0.0547], ["C", 0.1667, 0.5, 0.0688], ["C", 0.3333, 0.8333, 0.0688], ["C", 0.1667, 1.0, 0.0688], ["C", 0.3333, 0.3333, 0.0688], ["C", 0.5, 0.6667, 0.0688], ["C", 0.5, 0.1667, 0.0688], ["C", 0.6667, 0.5, 0.0688], ["C", 0.8333, 0.8333, 0.0688], ["C", 0.6667, 1.0, 0.0688], ["C", 0.8333, 0.3333, 0.0688], ["C", 0.0, 0.6667, 0.0688], ["C", 0.0, 0.1667, 0.0688], ["Si", 0.1667, 0.5, 0.1103], ["Si", 0.3333, 0.8333, 0.1103], ["Si", 0.1667, 1.0, 0.1103], ["Si", 0.3333, 0.3333, 0.1103], ["Si", 0.5, 0.6667, 0.1103], ["Si", 0.5, 0.1667, 0.1103], ["Si", 0.6667, 0.5, 0.1103], ["Si", 0.8333, 0.8333, 0.1103], ["Si", 0.6667, 1.0, 0.1103], ["Si", 0.8333, 0.3333, 0.1103], ["Si", 0.0, 0.6667, 0.1103], ["Si", 0.0, 0.1667, 0.1103], ["C", 0.1667, 0.6667, 0.1241], ["C", 0.3333, 0.0, 0.1241], ["C", 0.1667, 0.1667, 0.1241], ["C", 0.3333, 0.5, 0.1241], ["C", 0.5, 0.8333, 0.1241], ["C", 0.5, 0.3333, 0.1241], ["C", 0.6667, 0.6667, 0.1241], ["C", 0.8333, 0.0, 0.1241], ["C", 0.6667, 0.1667, 0.1241], ["C", 0.8333, 0.5, 0.1241], ["C", 0.0, 0.8333, 0.1241], ["C", 0.0, 0.3333, 0.1241], ["Si", 0.1667, 0.6667, 0.1654], ["Si", 0.3333, 0.0, 0.1654], ["Si", 0.1667, 0.1667, 0.1654], ["Si", 0.3333, 0.5, 0.1654], ["Si", 0.5, 0.8333, 0.1654], ["Si", 0.5, 0.3333, 0.1654], ["Si", 0.6667, 0.6667, 0.1654], ["Si", 0.8333, 0.0, 0.1654], ["Si", 0.6667, 0.1667, 0.1654], ["Si", 0.8333, 0.5, 0.1654], ["Si", 0.0, 0.8333, 0.1654], ["Si", 0.0, 0.3333, 0.1654], ["C", 1.0, 0.5, 0.1791], ["C", 0.1667, 0.8333, 0.1791], ["C", 0.0, 0.0, 0.1791], ["C", 0.1667, 0.3333, 0.1791], ["C", 0.3333, 0.6667, 0.1791], ["C", 0.3333, 0.1667, 0.1791], ["C", 0.5, 0.5, 0.1791], ["C", 0.6667, 0.8333, 0.1791], ["C", 0.5, 1.0, 0.1791], ["C", 0.6667, 0.3333, 0.1791], ["C", 0.8333, 0.6667, 0.1791], ["C", 0.8333, 0.1667, 0.1791], ["Si", 1.0, 0.5, 0.2206], ["Si", 0.1667, 0.8333, 0.2206], ["Si", 0.0, 0.0, 0.2206], ["Si", 0.1667, 0.3333, 0.2206], ["Si", 0.3333, 0.6667, 0.2206], ["Si", 0.3333, 0.1667, 0.2206], ["Si", 0.5, 0.5, 0.2206], ["Si", 0.6667, 0.8333, 0.2206], ["Si", 0.5, 1.0, 0.2206], ["Si", 0.6667, 0.3333, 0.2206], ["Si", 0.8333, 0.6667, 0.2206], ["Si", 0.8333, 0.1667, 0.2206], ["C", 0.1667, 0.6667, 0.2344], ["C", 0.3333, 0.0, 0.2344], ["C", 0.1667, 0.1667, 0.2344], ["C", 0.3333, 0.5, 0.2344], ["C", 0.5, 0.8333, 0.2344], ["C", 0.5, 0.3333, 0.2344], ["C", 0.6667, 0.6667, 0.2344], ["C", 0.8333, 0.0, 0.2344], ["C", 0.6667, 0.1667, 0.2344], ["C", 0.8333, 0.5, 0.2344], ["C", 0.0, 0.8333, 0.2344], ["C", 0.0, 0.3333, 0.2344], ["H", 0.1667, 0.6667, 0.2578], ["H", 0.3333, 0.0, 0.2578], ["H", 0.1667, 0.1667, 0.2578], ["H", 0.3333, 0.5, 0.2578], ["H", 0.5, 0.8333, 0.2578], ["H", 0.5, 0.3333, 0.2578], ["H", 0.6667, 0.6667, 0.2578], ["H", 0.8333, 0.0, 0.2578], ["H", 0.6667, 0.1667, 0.2578], ["H", 0.8333, 0.5, 0.2578], ["H", 0.0, 0.8333, 0.2578], ["H", 0.0, 0.3333, 0.2578], ["O", 0.88, 0.1738, 0.8337], ["O", 0.6417, 0.0295, 0.9182], ["Ta", 0.5429, 0.0212, 0.6772], ["O", 0.6721, 0.5121, 0.6839], ["Ta", 0.0487, 0.3597, 0.827], ["O", 0.8456, 0.8214, 0.8536], ["O", 0.6945, 0.3113, 0.963], ["O", 0.3965, 0.8837, 0.701], ["O", 0.6271, 0.5271, 0.8008], ["O", 0.3412, 0.8786, 0.922], ["O", 0.9369, 0.2636, 0.9175], ["Ta", 0.6573, 0.2005, 0.7681], ["O", 0.5582, 0.191, 0.6891], ["O", 0.1737, 0.143, 0.9179], ["Ta", 0.7526, 0.2127, 0.9337], ["O", 0.1312, 0.0047, 0.6848], ["O", 0.8372, 0.6849, 0.6362], ["O", 0.8609, 0.9902, 0.7359], ["O", 0.5191, 0.5142, 0.636], ["Ta", 0.0635, 0.7414, 0.7635], ["O", 0.9942, 0.0087, 0.9647], ["O", 0.1662, 0.5259, 0.6843], ["Ga", 0.9709, 0.3151, 0.6563], ["O", 0.7716, 0.8772, 0.7994], ["O", 0.7075, 0.0325, 0.6911], ["O", 0.3107, 0.1827, 0.637], ["Ta", 0.6418, 0.6511, 0.6649], ["O", 0.4717, 0.0549, 0.7533], ["O", 0.1047, 0.2384, 0.7937], ["Ta", 0.3671, 0.8525, 0.7439], ["O", 0.4874, 0.6314, 0.6912], ["Ga", 0.0109, 0.5023, 0.7105], ["Ta", 0.2456, 0.2171, 0.8202], ["Ga", 0.7638, 0.4903, 0.8176], ["O", 0.8799, 0.994, 0.9077], ["O", 0.0105, 0.5424, 0.9641], ["Ta", 0.3074, 0.5084, 0.7087], ["O", 0.0788, 0.8662, 0.9173], ["Ta", 0.4876, 0.847, 0.9389], ["O", 0.8691, 0.3622, 0.6867], ["Ta", 0.2633, 0.0103, 0.9303], ["O", 0.1097, 0.0112, 0.8218], ["Ta", 0.1734, 0.179, 0.6651], ["O", 0.3501, 0.6936, 0.964], ["O", 0.6062, 0.3461, 0.7518], ["Ga", 0.1607, 0.6577, 0.6549], ["O", 0.6443, 0.9011, 0.8594], ["O", 0.6723, 0.335, 0.6355], ["O", 0.0378, 0.6833, 0.6829], ["O", 0.0127, 0.4917, 0.635], ["Ta", 0.6776, 0.0619, 0.8371], ["Ga", 0.8746, 0.1422, 0.7134], ["O", 0.8285, 0.7977, 0.6843], ["O", 0.1792, 0.8492, 0.7332], ["Ta", 0.9955, 0.688, 0.9406], ["O", 0.0031, 0.1899, 0.6818], ["O", 0.7915, 0.2047, 0.7435], ["O", 0.9732, 0.5861, 0.9068], ["O", 0.5108, 0.0015, 0.9665], ["O", 0.6431, 0.8411, 0.9642], ["O", 0.8254, 0.1742, 0.6351], ["Ta", 0.995, 0.8259, 0.6657], ["O", 0.4116, 0.1324, 0.9028], ["O", 0.2449, 0.7846, 0.78], ["O", 0.992, 0.4543, 0.8529], ["O", 0.5591, 0.8552, 0.7537], ["O", 0.5439, 0.7349, 0.9107], ["Ta", 0.5289, 0.4531, 0.766], ["O", 0.3227, 0.6804, 0.6366], ["O", 0.1466, 0.3085, 0.9631], ["O", 0.7623, 0.3409, 0.7983], ["O", 0.1054, 0.477, 0.7937], ["Ga", 0.1526, 0.3811, 0.7654], ["O", 0.646, 0.645, 0.7482], ["O", 0.9547, 0.8371, 0.7711], ["O", 0.5099, 0.4257, 0.8988], ["Ga", 0.8666, 0.4612, 0.8793], ["O", 0.5001, 0.9982, 0.6366], ["Ga", 0.5718, 0.5761, 0.9255], ["O", 0.1441, 0.8143, 0.6356], ["O", 0.6591, 0.805, 0.6374], ["O", 0.6007, 0.1577, 0.8554], ["O", 0.8415, 0.67, 0.9639], ["O", 0.1642, 0.8383, 0.9651], ["Ta", 0.5308, 0.2882, 0.8788], ["O", 0.2986, 0.6497, 0.7342], ["O", 0.7204, 0.4567, 0.8563], ["O", 0.1388, 0.3086, 0.6359], ["Ta", 0.7247, 0.8441, 0.7584], ["O", 0.2909, 0.3328, 0.6908], ["O", 0.9646, 0.5663, 0.7436], ["Ta", 0.9231, 0.8474, 0.8156], ["O", 0.3925, 0.2433, 0.8475], ["O", 0.9331, 0.673, 0.8127], ["Ga", 0.7002, 0.3652, 0.6739], ["O", 0.7164, 0.3186, 0.9021], ["O", 0.3763, 0.2883, 0.7896], ["Ta", 0.7453, 0.8375, 0.8886], ["O", 0.8387, 0.1557, 0.9657], ["O", 0.0165, 0.9925, 0.6366], ["O", 0.6207, 0.0503, 0.7981], ["O", 0.3451, 0.4421, 0.7489], ["O", 0.3256, 0.1332, 0.9639], ["O", 0.2041, 0.3453, 0.8436], ["Ta", 0.028, 0.1551, 0.9363], ["O", 0.5087, 0.506, 0.9613], ["O", 0.0782, 0.3672, 0.7288], ["O", 0.7549, 0.6882, 0.9087]]}, "definitions": "The barrier for holes is the channel's valence edge less the insulator's, and that for electrons is the insulator's conduction edge less the channel's. By our own rule, the glass's valence edge passes over one filled level for every 20 anions, which in oxides usually puts it 0.2 to 0.7 eV under the highest, and with nitrogen can put it further. Its conduction edge passes over up to as many empty levels that are spread over fewer than ten atoms.", "run_times": ["r²SCAN and HSE06 on the channel's crystal (8 atoms): 8 s on 16 vCPUs (Intel Xeon).", "melt, quench and vibrations of the glass with PET-MAD, 6 runs (96 atoms): 1,334 to 1,470 s each on 4 vCPUs (AMD EPYC).", "r²SCAN relaxation of the glass in the DFT code, 6 runs (96 atoms): 262 to 1,346 s each on 16 vCPUs (Intel Xeon).", "levels of the glass in the DFT code, once with HSE06 and twice with dielectric-dependent PBE0, 6 runs (96 atoms): 199 to 404 s each on 16 vCPUs (AMD EPYC).", "melt and quench of the insulator on the channel with PET-MAD, 10 runs (276 atoms): 1,074 to 2,753 s each on 16 vCPUs (AMD EPYC).", "r²SCAN relaxation of the stack in the DFT code, 10 runs (372 atoms): 170 to 690 s each on 16 vCPUs (AMD EPYC, Intel Xeon)."]}